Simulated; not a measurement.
{"formula": "PaSnBr6", "space_group": "C2/m", "property": "one free layer's structure and bands, and the energy to peel it off the crystal", "method": {"name": "r²SCAN+rVV10, with HSE06 for the gap that is marked so", "program": "dft", "known_error": "Layers with moments or a Hubbard U are all but untested against measurement, and in our tests of r²SCAN+rVV10 on others its exfoliation energies lay within the wide scatter of measurements for three crystals and 35% under the one measurement for a fourth, the gaps of 11 monolayers were on average a fifth narrower than tunnelling spectra give on a substrate (which itself narrows them), and the ionisation energies of three dichalcogenides were within 0.15 eV of the usual values on a substrate, so that with the narrow gaps their affinities came out 0.4 to 0.6 eV too large, while wide-gap BN's ionisation energy was 1.5 eV too small. Those tests were all without HSE06."}, "notes": ["The gap is called direct or indirect in the zone of the layer's magnetic cell.", "Here k is in the reciprocal vectors of the layer's cell.", "The f electrons may fill other orbitals in each run in HSE06 or with spin–orbit coupling, which isn't checked, so those gaps are less sure.", "The layer's other figures leave out spin–orbit coupling.", "The free layer keeps the order of spins that it has within the crystal, and no other was tried.", "The shortest contact between the crystal's layers is Br–Br.", "The layer was relaxed with about 14 Å of vacuum between its images, keeping its symmetry, and wasn't tested for distortions or unstable vibrations. Its cell is converged to about 0.3% by its stress, with any steps made between relaxations in fixed cells.", "The space group and the ground state are the bulk crystal's, as are the sizes of the errors in the later notes, though their warnings about the method hold for the layer too.", "The remaining notes are on the crystal's structure and ground state.", "Few compounds of Pa have been made, so a missing competing phase is likelier than usual.", "A partly filled 5f shell has several states in r²SCAN, and a calculation can end in one that is up to 0.1 eV per atom above the lowest, with another gap and another ranking of the magnetic orders.", "r²SCAN puts the filled 5f levels of protactinium too high and the empty ones too low, so the real gap may be much wider than r²SCAN's, as it was by 1.5 to 2 eV in our tests of three dioxides.", "With spin–orbit coupling a gap in r²SCAN+rVV10 is usually too narrow, so it needn't be nearer the real one than the gap without.", "r²SCAN+rVV10 can choose the wrong magnetic order, or give one to a crystal that really has none."], "caution": "Some of these results are doubtful; see the notes after them.", "values": {"exfoliation_energy_meV_per_Å2": 11.8, "exfoliation_energy_meV_per_atom": 72, "layer_band_gap_eV": 1.12, "layer_gap_is_direct": null, "layer_least_direct_gap_eV": 1.12, "layer_least_direct_gap_at": "k = (0.5, 0)", "layer_band_gap_hse06_eV": 3.12, "layer_band_gap_with_spin_orbit_eV": 0.94, "layer_ionisation_energy_eV": 5.35, "layer_electron_affinity_eV": 4.23, "layer_magnetic_order": "antiferromagnetic", "layer_thickness_between_outermost_nuclei_Å": 3.88, "layer_strain_when_freed_percent": {"least": -0.2, "greatest": 0.4}, "layer_spacing_in_the_crystal_Å": 5.81, "shortest_contact_between_layers_Å": 3.87}, "structure": {"free_layer": {"layer_group_in_its_standard_setting": "cmmm", "cell": {"a": 7.16, "b": 14.03, "gamma": 102.43}, "columns": ["element", "x", "y", "height_Å", "moment_within_its_sphere_μB"], "atoms": [["Pa", 0.0, 0.0, 0.0, 0.97], ["Pa", 0.5, 0.5, 0.0, -0.97], ["Sn", 0.25, 0.75, 0.0, 0.0], ["Sn", 0.75, 0.25, 0.0, 0.0], ["Br", 0.119, 0.8807, -1.94, -0.02], ["Br", 0.381, 0.6193, -1.94, 0.02], ["Br", 0.619, 0.3807, -1.94, 0.02], ["Br", 0.881, 0.1193, -1.94, -0.02], ["Br", 0.1358, 0.3788, 0.0, 0.01], ["Br", 0.3642, 0.1212, 0.0, -0.01], ["Br", 0.6358, 0.8788, 0.0, -0.01], ["Br", 0.8642, 0.6212, 0.0, 0.01], ["Br", 0.119, 0.8807, 1.94, -0.02], ["Br", 0.381, 0.6193, 1.94, 0.02], ["Br", 0.619, 0.3807, 1.94, 0.02], ["Br", 0.881, 0.1193, 1.94, -0.02]], "relaxed_in": "r²SCAN+rVV10"}, "bulk_crystal": {"cell": {"a": 7.171, "b": 11.615, "c": 7.13, "beta": 106.69}, "sites": [["Pa", "2a", 0, 0, 0], ["Sn", "2d", 0, 0.5, 0.5], ["Br", "4i", 0.2537, 0, 0.7684], ["Br", "8j", 0.2319, 0.1668, 0.2456]], "relaxed_in": "r²SCAN+rVV10", "starting_structure": "a calculated one from the Alexandria database"}}, "ground_state": {"method": "r²SCAN+rVV10", "program": "dft", "energy_above_hull_meV_per_atom": 30, "magnetic_order": "antiferromagnetic", "kind_of_order_is_decided_in_this_method": false}, "notes_on_the_results": {"notes": ["The layer's gap comes out indirect, with its valence top at Γ and its conduction bottom at k = (0.5, 0), but by under 0.1 eV, too little for the method to settle.", "In HSE06, by the DFT code, at the same positions and without spin–orbit coupling, the layer's gap is 3.12 eV. The crystal's gap in HSE06 is 3.10 eV.", "In the DFT code's r²SCAN+rVV10, the layer's gap is 0.94 eV with spin–orbit coupling and 1.12 eV without. The run with the coupling was started with the spins along the layer's normal.", "The cell given is the layer's magnetic one, with 2 times the area of its chemical cell.", "The layer keeps about the crystal's gap, which suggests that its f electrons fill the same orbitals. If they don't, the exfoliation energy may be far off.", "The remaining notes are on the crystal's structure and ground state.", "The ground state's moments on protactinium are the spins alone, without the orbital moments that spin–orbit coupling brings. The real moments on protactinium, and their order, may be quite different, or they may vanish.", "The magnetic order is undecided, since the lowest states are too close to rank with confidence.", "The gap depends on the order: in r²SCAN+rVV10 and on the same k-points, another state, with a net moment of 1.0 μB per formula unit, has a gap that is 0.13 eV narrower."]}, "run_times": {"this_property": ["r²SCAN+rVV10 single point, 7 runs (16 atoms, spin-polarised): from 7 s (40 k-points) to 49 s (8 k-points, cell with vacuum) on 16 vCPUs, summing to 2.1 min.", "r²SCAN+rVV10 relaxation in a fixed cell, 5 runs (16 atoms, 8 k-points, spin-polarised, cell with vacuum): from 21 s to 65 s (both of those: 4 steps) on 16 vCPUs, summing to 3.4 min.", "r²SCAN+rVV10 single point with band energies, 5 runs (16 atoms, spin-polarised, cell with vacuum): from 13 s (6 k-points, bands at 13 k-points) to 63 s (8 k-points, bands at 33 k-points) on 16 vCPUs, summing to 3.4 min.", "HSE06 single point with band energies, 2 runs (16 atoms, 3 k-points, bands at 1 k-point, spin-polarised, cell with vacuum): 4.0 to 6.5 min each on 32 vCPUs (AMD EPYC).", "HSE06 single point with band energies, 2 runs (16 atoms, 12 k-points, bands at 1 k-point, spin-polarised): 2.8 to 7.3 min each on 16 vCPUs.", "PBEsol+U single point, 4 runs (16 atoms, spin-polarised): from 10 s (9 k-points) to 3.1 min (2 k-points, cell with vacuum) on 4 vCPUs (Intel Xeon), summing to 4.0 min.", "PBEsol+U search for the lowest filling of the orbitals, 2 runs (16 atoms, spin-polarised, light settings): 49 s (9 k-points) and 2.1 min (2 k-points, cell with vacuum) on 4 vCPUs.", "r²SCAN+rVV10+SOC single point with band energies, 2 runs (16 atoms, 6 k-points, cell with vacuum): 35 s (bands at 13 k-points) and 67 s (with a search for the band edges over many further k-points) on 16 vCPUs.", "Together these used 12 vCPU-hours."]}}